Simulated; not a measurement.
{"formula": "KZnSb", "space_group": "P-6m2", "property": "band gap", "method": {"name": "HSE06, without phonons or spin–orbit coupling, but for the values that name the coupling", "program": "dft", "known_error": "In our tests on 150 semiconductors to which it gave 1 to 4 eV, HSE06 missed the measured gap by 0.3 eV on average, and was up to about 1 eV too narrow in ionic ones."}, "notes": ["The change that spin–orbit coupling makes to the gap is from HSE06 made self-consistent with it.", "In our tests on 16 gaps under 4 eV, HSE06 with the coupling was 0.2 eV narrower than measured on average, and it can be 1 eV narrower in an ionic crystal.", "The remaining notes are on the crystal's structure and ground state.", "A real form can lie above another if it is made at high pressure or temperature. DFT can also misrank two forms, as r²SCAN puts rutile above anatase, and hcp Co above bcc."], "structure": {"cell": {"a": 4.493, "c": 5.282}, "sites": [["K", "1a", 0, 0, 0], ["Zn", "1d", "1/3", "2/3", 0.5], ["Sb", "1f", "2/3", "1/3", 0.5]], "relaxed_in": "r²SCAN+rVV10", "starting_structure": "a calculated one from the Materials Project"}, "values": {"band_gap_eV": 1.24, "gap_type": "indirect", "valence_top_at": "A", "conduction_bottom_at": "L", "least_direct_gap_eV": 1.41, "least_direct_gap_at": "Γ", "band_gap_with_spin_orbit_eV": 1.02, "least_direct_gap_with_spin_orbit_eV": 1.2}, "ground_state": {"method": "r²SCAN+rVV10", "program": "dft", "energy_above_hull_meV_per_atom": 13, "band_gap_eV": 0.89, "band_gap_with_spin_orbit_eV": 0.69, "magnetic_order": "none"}, "notes_on_the_results": {"notes": ["The remaining notes are on the crystal's structure and ground state.", "The crystal lies 13 meV per atom above another structure of this formula, a measured one (COD 7221375) in space group P6_3/mmc."]}, "run_times": {"this_property": ["HSE06 single point with band energies (3 atoms, 180 k-points, bands at 4 k-points): 16 s on 16 vCPUs (AMD EPYC).", "HSE06 single point (3 atoms, 4×4×4 k-mesh): 6 s on 16 vCPUs (AMD EPYC).", "HSE06+SOC single point (3 atoms, 4×4×4 k-mesh): 22 s on 16 vCPUs (AMD EPYC).", "Together these used 12 vCPU-minutes."]}}